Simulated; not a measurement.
{"material": "amorphous Sc₀.₇Tm₀.₃O₁.₅ on 4H-SiC", "family": "amorphous insulators on GaN and silicon carbide", "design": {"channel": "4H-SiC", "host": "Sc", "guest": "Tm", "share": 0.3, "nitrogen": 0}, "what": "one periodic stack of partly crystallised Sc₀.₇Tm₀.₃O₁.₅ and 4H-SiC(0001), with two interfaces", "formula": "Sc28Tm12C120H24O72Si120", "method": "Quenched from the melt with the learned potential PET-MAD, and partly relaxed in r²SCAN (our DFT code) with the channel's inner planes held. The barriers use this stack's line-up, HSE06 edges for the channel, and dielectric-dependent PBE0 edges for the vibrating glass. The channel is two mirrored halves, whose backs are capped with hydrogen and face each other across a gap.", "check_against_measurements": {"summary": "Barriers for holes were compared with 18 photoemission values from three groups, mostly of simple oxides on GaN. A change of insulator within one group's values was 0.63 eV off, against 1.03 eV for predicting no change, but among the metal oxides alone it was hardly better than predicting no change. Barriers for electrons failed the same check (1.6 eV off, no better than no change), and oxynitrides, the interface's own dipole and the other properties are unchecked.", "properties": {"barrier for holes": {"bar": "missed, with an error in a change of 0.63 eV, where 0.5 was allowed and predicting no change gives 1.03", "least_change_taken_as_resolved": "0.65 eV"}}, "failed": {"barrier for electrons": "an error in a change of 1.63 eV, against a bar of 0.50 and 1.60 for predicting no change"}}, "known_limit": "Against 12 measured cases on GaN and SiC, ten of this method's conduction edges were within about 0.8 eV, as often high as low. MgO's was about 3 eV too low, and that of an oxide of Al and Ti 1.5 eV too high. So a change in the barrier for electrons between insulators was no better than predicting none. Where our DFT code holds a lanthanide's 4f shell in the core, it uses pslibrary's PAW files with an added f projector. That projector was set by agreement with VASP, so a repeat in VASP isn't wholly independent.", "caveats": ["The learned potential treated Tm as Lu. DFT has Tm with its 4f shell in the core, so the edges leave out any 4f levels.", "By our own rule, a cell is partly crystallised if its cations' strongest Bragg peak is over half a perfect crystal's. Glassy ones have 0.15 to 0.4 of it, and some lie between.", "The hybrid's gaps of these glasses can miss those of real films by about 2 eV either way. Silica's is 9.9 eV against a measured 8.9 (Afanas'ev and Stesmans, 2000), and MgO's barriers on GaN are 2.3 eV for holes and 0.1 for electrons, against a measured 1.2 and 2.8 (Supardan and colleagues, 2019)."], "quench_ps": 13.8, "partly_crystallised": true, "strongest_bragg_peak_of_the_cations": 0.514, "barriers_ev": {"electrons": 0.415, "holes": 2.344}, "r2scan_gap_at_one_k_point_ev": 2.885, "largest_force_left_ev_angstrom": 0.073, "structure_from_learned_potential": {"lattice_angstrom": [[9.228, 5.328, 0.0], [-9.228, 5.328, 0.0], [0.0, 0.0, 43.799]], "sites_fractional": [["Si", 0.0001, 0.5021, 0.626], ["Si", 0.168, 0.8373, 0.6251], ["Si", 0.0009, 0.0043, 0.6266], ["Si", 0.1663, 0.337, 0.6258], ["Si", 0.3338, 0.6708, 0.6257], ["Si", 0.3328, 0.1713, 0.6254], ["Si", 0.5008, 0.5033, 0.6267], ["Si", 0.6692, 0.8385, 0.6263], ["Si", 0.4982, 0.0029, 0.6257], ["Si", 0.6687, 0.3374, 0.6266], ["Si", 0.8329, 0.6706, 0.6257], ["Si", 0.8323, 0.1703, 0.6274], ["C", 0.1667, 0.6687, 0.6114], ["C", 0.333, 0.0042, 0.6112], ["C", 0.1671, 0.1709, 0.6115], ["C", 0.3346, 0.5037, 0.6119], ["C", 0.5005, 0.8367, 0.6119], ["C", 0.502, 0.3374, 0.6121], ["C", 0.6662, 0.6693, 0.6118], ["C", 0.8339, 0.0045, 0.6119], ["C", 0.6657, 0.1697, 0.612], ["C", 0.8338, 0.5029, 0.612], ["C", 0.0002, 0.836, 0.6116], ["C", 0.9996, 0.3359, 0.6118], ["Si", 0.1665, 0.6666, 0.5682], ["Si", 0.3332, 0.0008, 0.5681], ["Si", 0.1664, 0.1673, 0.5684], ["Si", 0.3337, 0.5006, 0.5685], ["Si", 0.5002, 0.8339, 0.5684], ["Si", 0.5006, 0.3341, 0.5685], ["Si", 0.6665, 0.667, 0.5685], ["Si", 0.8334, 0.0009, 0.5687], ["Si", 0.6665, 0.1672, 0.5686], ["Si", 0.8333, 0.5003, 0.5684], ["Si", 0.9998, 0.8337, 0.5684], ["Si", 0.9998, 0.3335, 0.5685], ["C", 0.1667, 0.5, 0.5539], ["C", 0.3333, 0.8333, 0.5539], ["C", 0.1667, 1.0, 0.5539], ["C", 0.3333, 0.3333, 0.5539], ["C", 0.5, 0.6667, 0.5539], ["C", 0.5, 0.1667, 0.5539], ["C", 0.6667, 0.5, 0.5539], ["C", 0.8333, 0.8333, 0.5539], ["C", 0.6667, 1.0, 0.5539], ["C", 0.8333, 0.3333, 0.5539], ["C", 0.0, 0.6667, 0.5539], ["C", 0.0, 0.1667, 0.5539], ["Si", 0.1667, 0.5, 0.5107], ["Si", 0.3333, 0.8333, 0.5107], ["Si", 0.1667, 1.0, 0.5107], ["Si", 0.3333, 0.3333, 0.5107], ["Si", 0.5, 0.6667, 0.5107], ["Si", 0.5, 0.1667, 0.5107], ["Si", 0.6667, 0.5, 0.5107], ["Si", 0.8333, 0.8333, 0.5107], ["Si", 0.6667, 1.0, 0.5107], ["Si", 0.8333, 0.3333, 0.5107], ["Si", 0.0, 0.6667, 0.5107], ["Si", 0.0, 0.1667, 0.5107], ["C", 0.1667, 0.6667, 0.4963], ["C", 0.3333, 0.0, 0.4963], ["C", 0.1667, 0.1667, 0.4963], ["C", 0.3333, 0.5, 0.4963], ["C", 0.5, 0.8333, 0.4963], ["C", 0.5, 0.3333, 0.4963], ["C", 0.6667, 0.6667, 0.4963], ["C", 0.8333, 0.0, 0.4963], ["C", 0.6667, 0.1667, 0.4963], ["C", 0.8333, 0.5, 0.4963], ["C", 0.0, 0.8333, 0.4963], ["C", 0.0, 0.3333, 0.4963], ["Si", 0.1667, 0.6667, 0.4532], ["Si", 0.3333, 0.0, 0.4532], ["Si", 0.1667, 0.1667, 0.4532], ["Si", 0.3333, 0.5, 0.4532], ["Si", 0.5, 0.8333, 0.4532], ["Si", 0.5, 0.3333, 0.4532], ["Si", 0.6667, 0.6667, 0.4532], ["Si", 0.8333, 0.0, 0.4532], ["Si", 0.6667, 0.1667, 0.4532], ["Si", 0.8333, 0.5, 0.4532], ["Si", 0.0, 0.8333, 0.4532], ["Si", 0.0, 0.3333, 0.4532], ["C", 1.0, 0.5, 0.439], ["C", 0.1667, 0.8333, 0.439], ["C", 0.0, 0.0, 0.439], ["C", 0.1667, 0.3333, 0.439], ["C", 0.3333, 0.6667, 0.439], ["C", 0.3333, 0.1667, 0.439], ["C", 0.5, 0.5, 0.439], ["C", 0.6667, 0.8333, 0.439], ["C", 0.5, 1.0, 0.439], ["C", 0.6667, 0.3333, 0.439], ["C", 0.8333, 0.6667, 0.439], ["C", 0.8333, 0.1667, 0.439], ["Si", 1.0, 0.5, 0.3957], ["Si", 0.1667, 0.8333, 0.3957], ["Si", 0.0, 0.0, 0.3957], ["Si", 0.1667, 0.3333, 0.3957], ["Si", 0.3333, 0.6667, 0.3957], ["Si", 0.3333, 0.1667, 0.3957], ["Si", 0.5, 0.5, 0.3957], ["Si", 0.6667, 0.8333, 0.3957], ["Si", 0.5, 1.0, 0.3957], ["Si", 0.6667, 0.3333, 0.3957], ["Si", 0.8333, 0.6667, 0.3957], ["Si", 0.8333, 0.1667, 0.3957], ["C", 0.1667, 0.6667, 0.3813], ["C", 0.3333, 0.0, 0.3813], ["C", 0.1667, 0.1667, 0.3813], ["C", 0.3333, 0.5, 0.3813], ["C", 0.5, 0.8333, 0.3813], ["C", 0.5, 0.3333, 0.3813], ["C", 0.6667, 0.6667, 0.3813], ["C", 0.8333, 0.0, 0.3813], ["C", 0.6667, 0.1667, 0.3813], ["C", 0.8333, 0.5, 0.3813], ["C", 0.0, 0.8333, 0.3813], ["C", 0.0, 0.3333, 0.3813], ["H", 0.1667, 0.6667, 0.3569], ["H", 0.3333, 0.0, 0.3569], ["H", 0.1667, 0.1667, 0.3569], ["H", 0.3333, 0.5, 0.3569], ["H", 0.5, 0.8333, 0.3569], ["H", 0.5, 0.3333, 0.3569], ["H", 0.6667, 0.6667, 0.3569], ["H", 0.8333, 0.0, 0.3569], ["H", 0.6667, 0.1667, 0.3569], ["H", 0.8333, 0.5, 0.3569], ["H", 0.0, 0.8333, 0.3569], ["H", 0.0, 0.3333, 0.3569], ["Si", 0.997, 0.5053, 0.9994], ["Si", 0.1637, 0.8359, 0.9999], ["Si", 0.0053, 0.0043, 0.9995], ["Si", 0.1659, 0.3379, 0.9992], ["Si", 0.3275, 0.6671, 0.9997], ["Si", 0.3403, 0.172, 0.0006], ["Si", 0.4995, 0.5051, 0.0003], ["Si", 0.6699, 0.8371, 0.9983], ["Si", 0.4941, 0.998, 0.0], ["Si", 0.6698, 0.3289, 0.0012], ["Si", 0.8275, 0.6645, 0.0009], ["Si", 0.8345, 0.1639, 0.9986], ["C", 0.1644, 0.6693, 0.0143], ["C", 0.3309, 0.0007, 0.0147], ["C", 0.1702, 0.1719, 0.0137], ["C", 0.3314, 0.5021, 0.0141], ["C", 0.4992, 0.8326, 0.0129], ["C", 0.5052, 0.339, 0.0144], ["C", 0.6648, 0.6703, 0.0145], ["C", 0.8361, 0.0006, 0.0137], ["C", 0.666, 0.161, 0.0143], ["C", 0.8318, 0.4999, 0.015], ["C", 0.9973, 0.8337, 0.014], ["C", 0.9979, 0.3357, 0.0128], ["Si", 0.1662, 0.6671, 0.0575], ["Si", 0.3328, 0.9999, 0.0576], ["Si", 0.1672, 0.1678, 0.0572], ["Si", 0.3328, 0.5002, 0.0574], ["Si", 0.5001, 0.8331, 0.0569], ["Si", 0.5011, 0.3347, 0.0575], ["Si", 0.6663, 0.6676, 0.0575], ["Si", 0.8336, 0.9999, 0.0571], ["Si", 0.6667, 0.1653, 0.0574], ["Si", 0.8332, 0.4999, 0.0578], ["Si", 0.9996, 0.8336, 0.0573], ["Si", 0.9994, 0.3336, 0.0568], ["C", 0.1667, 0.5, 0.0717], ["C", 0.3333, 0.8333, 0.0717], ["C", 0.1667, 1.0, 0.0717], ["C", 0.3333, 0.3333, 0.0717], ["C", 0.5, 0.6667, 0.0717], ["C", 0.5, 0.1667, 0.0717], ["C", 0.6667, 0.5, 0.0717], ["C", 0.8333, 0.8333, 0.0717], ["C", 0.6667, 1.0, 0.0717], ["C", 0.8333, 0.3333, 0.0717], ["C", 0.0, 0.6667, 0.0717], ["C", 0.0, 0.1667, 0.0717], ["Si", 0.1667, 0.5, 0.115], ["Si", 0.3333, 0.8333, 0.115], ["Si", 0.1667, 1.0, 0.115], ["Si", 0.3333, 0.3333, 0.115], ["Si", 0.5, 0.6667, 0.115], ["Si", 0.5, 0.1667, 0.115], ["Si", 0.6667, 0.5, 0.115], ["Si", 0.8333, 0.8333, 0.115], ["Si", 0.6667, 1.0, 0.115], ["Si", 0.8333, 0.3333, 0.115], ["Si", 0.0, 0.6667, 0.115], ["Si", 0.0, 0.1667, 0.115], ["C", 0.1667, 0.6667, 0.1294], ["C", 0.3333, 0.0, 0.1294], ["C", 0.1667, 0.1667, 0.1294], ["C", 0.3333, 0.5, 0.1294], ["C", 0.5, 0.8333, 0.1294], ["C", 0.5, 0.3333, 0.1294], ["C", 0.6667, 0.6667, 0.1294], ["C", 0.8333, 0.0, 0.1294], ["C", 0.6667, 0.1667, 0.1294], ["C", 0.8333, 0.5, 0.1294], ["C", 0.0, 0.8333, 0.1294], ["C", 0.0, 0.3333, 0.1294], ["Si", 0.1667, 0.6667, 0.1725], ["Si", 0.3333, 0.0, 0.1725], ["Si", 0.1667, 0.1667, 0.1725], ["Si", 0.3333, 0.5, 0.1725], ["Si", 0.5, 0.8333, 0.1725], ["Si", 0.5, 0.3333, 0.1725], ["Si", 0.6667, 0.6667, 0.1725], ["Si", 0.8333, 0.0, 0.1725], ["Si", 0.6667, 0.1667, 0.1725], ["Si", 0.8333, 0.5, 0.1725], ["Si", 0.0, 0.8333, 0.1725], ["Si", 0.0, 0.3333, 0.1725], ["C", 1.0, 0.5, 0.1867], ["C", 0.1667, 0.8333, 0.1867], ["C", 0.0, 0.0, 0.1867], ["C", 0.1667, 0.3333, 0.1867], ["C", 0.3333, 0.6667, 0.1867], ["C", 0.3333, 0.1667, 0.1867], ["C", 0.5, 0.5, 0.1867], ["C", 0.6667, 0.8333, 0.1867], ["C", 0.5, 1.0, 0.1867], ["C", 0.6667, 0.3333, 0.1867], ["C", 0.8333, 0.6667, 0.1867], ["C", 0.8333, 0.1667, 0.1867], ["Si", 1.0, 0.5, 0.2299], ["Si", 0.1667, 0.8333, 0.2299], ["Si", 0.0, 0.0, 0.2299], ["Si", 0.1667, 0.3333, 0.2299], ["Si", 0.3333, 0.6667, 0.2299], ["Si", 0.3333, 0.1667, 0.2299], ["Si", 0.5, 0.5, 0.2299], ["Si", 0.6667, 0.8333, 0.2299], ["Si", 0.5, 1.0, 0.2299], ["Si", 0.6667, 0.3333, 0.2299], ["Si", 0.8333, 0.6667, 0.2299], ["Si", 0.8333, 0.1667, 0.2299], ["C", 0.1667, 0.6667, 0.2443], ["C", 0.3333, 0.0, 0.2443], ["C", 0.1667, 0.1667, 0.2443], ["C", 0.3333, 0.5, 0.2443], ["C", 0.5, 0.8333, 0.2443], ["C", 0.5, 0.3333, 0.2443], ["C", 0.6667, 0.6667, 0.2443], ["C", 0.8333, 0.0, 0.2443], ["C", 0.6667, 0.1667, 0.2443], ["C", 0.8333, 0.5, 0.2443], ["C", 0.0, 0.8333, 0.2443], ["C", 0.0, 0.3333, 0.2443], ["H", 0.1667, 0.6667, 0.2688], ["H", 0.3333, 0.0, 0.2688], ["H", 0.1667, 0.1667, 0.2688], ["H", 0.3333, 0.5, 0.2688], ["H", 0.5, 0.8333, 0.2688], ["H", 0.5, 0.3333, 0.2688], ["H", 0.6667, 0.6667, 0.2688], ["H", 0.8333, 0.0, 0.2688], ["H", 0.6667, 0.1667, 0.2688], ["H", 0.8333, 0.5, 0.2688], ["H", 0.0, 0.8333, 0.2688], ["H", 0.0, 0.3333, 0.2688], ["O", 0.9223, 0.5599, 0.8503], ["O", 0.2758, 0.0447, 0.903], ["Sc", 0.7672, 0.6706, 0.8743], ["Tm", 0.3079, 0.9177, 0.8091], ["Sc", 0.2475, 0.5412, 0.8078], ["O", 0.0471, 0.1469, 0.9042], ["O", 0.707, 0.87, 0.7766], ["Tm", 0.4824, 0.6808, 0.9332], ["Tm", 0.6418, 0.9855, 0.7465], ["O", 0.9959, 0.0987, 0.842], ["O", 0.8314, 0.669, 0.6636], ["O", 0.362, 0.1842, 0.964], ["Sc", 0.8726, 0.9843, 0.9303], ["Sc", 0.7927, 0.3966, 0.8797], ["O", 0.3418, 0.0113, 0.7221], ["Tm", 0.0928, 0.009, 0.8739], ["O", 0.8835, 0.5903, 0.7888], ["Sc", 0.3061, 0.8938, 0.9279], ["O", 0.1367, 0.8208, 0.7736], ["Sc", 0.9633, 0.2323, 0.8711], ["O", 0.5005, 0.5179, 0.9626], ["O", 0.2422, 0.7134, 0.8312], ["O", 0.1436, 0.7019, 0.9089], ["O", 0.0033, 0.0059, 0.6631], ["O", 0.46, 0.0695, 0.8449], ["Sc", 0.6928, 0.5028, 0.813], ["O", 0.6704, 0.8351, 0.6635], ["O", 0.2945, 0.2463, 0.8531], ["O", 0.7613, 0.0401, 0.8987], ["O", 0.668, 0.694, 0.7158], ["O", 0.6039, 0.6972, 0.8906], ["Sc", 0.1953, 0.1669, 0.8107], ["O", 0.3238, 0.1279, 0.7824], ["O", 0.9737, 0.4, 0.899], ["O", 0.0004, 0.5044, 0.6641], ["O", 0.6142, 0.2498, 0.9041], ["Sc", 0.4001, 0.4676, 0.8711], ["O", 0.422, 0.3532, 0.9076], ["O", 0.7819, 0.7349, 0.8281], ["Sc", 0.8344, 0.3147, 0.6967], ["O", 0.1703, 0.1819, 0.7276], ["O", 0.5137, 0.0258, 0.7815], ["O", 0.2932, 0.5307, 0.9022], ["O", 0.4724, 0.8741, 0.9094], ["O", 0.8469, 0.0623, 0.7265], ["O", 0.1606, 0.677, 0.7143], ["Sc", 0.844, 0.0058, 0.8075], ["O", 0.173, 0.3491, 0.6635], ["Tm", 0.6716, 0.5152, 0.6992], ["Tm", 0.6092, 0.4233, 0.9365], ["O", 0.175, 0.8334, 0.6625], ["O", 0.6769, 0.8423, 0.96], ["Tm", 0.9116, 0.4026, 0.8104], ["O", 0.3115, 0.6605, 0.9619], ["O", 0.3385, 0.1842, 0.6631], ["O", 0.6675, 0.3092, 0.7986], ["O", 0.4269, 0.5949, 0.8365], ["O", 0.8343, 0.1468, 0.9609], ["O", 0.7958, 0.2486, 0.8502], ["O", 0.6553, 0.1972, 0.7266], ["Sc", 0.4428, 0.2057, 0.8753], ["O", 0.6483, 0.9331, 0.832], ["O", 0.0763, 0.4937, 0.7779], ["Sc", 0.5095, 0.6873, 0.6921], ["O", 0.6735, 0.343, 0.6652], ["O", 0.8274, 0.1828, 0.6641], ["Sc", 0.1214, 0.5993, 0.8663], ["Sc", 0.3336, 0.8481, 0.6949], ["Tm", 0.8548, 0.9063, 0.6984], ["Sc", 0.9707, 0.6898, 0.9345], ["Sc", 0.292, 0.3024, 0.6933], ["O", 0.9221, 0.8414, 0.902], ["O", 0.1544, 0.836, 0.9622], ["Sc", 0.3937, 0.4597, 0.7567], ["O", 0.7958, 0.5519, 0.9081], ["O", 0.167, 0.3494, 0.9611], ["Sc", 0.0242, 0.6155, 0.7527], ["O", 0.0184, 0.0124, 0.783], ["O", 0.677, 0.3096, 0.9642], ["Tm", 0.4952, 0.1678, 0.6919], ["O", 0.0219, 0.0187, 0.962], ["O", 0.0899, 0.4171, 0.8419], ["O", 0.4006, 0.6355, 0.7755], ["O", 0.0025, 0.8408, 0.7194], ["Sc", 0.5221, 0.2086, 0.7624], ["O", 0.3333, 0.6747, 0.6639], ["O", 0.5007, 0.5029, 0.6648], ["Sc", 0.5743, 0.7075, 0.8022], ["Sc", 0.6345, 0.1174, 0.8203], ["Tm", 0.6566, 0.1165, 0.9335], ["Sc", 0.9755, 0.8063, 0.8015], ["Sc", 0.0046, 0.6986, 0.6892], ["O", 0.812, 0.6483, 0.9639], ["Sc", 0.5973, 0.8783, 0.8751], ["O", 0.4831, 0.001, 0.6631], ["O", 0.0126, 0.3689, 0.7197], ["O", 0.6173, 0.4501, 0.8582], ["Tm", 0.02, 0.2285, 0.7522], ["O", 0.5637, 0.5182, 0.7847], ["O", 0.8473, 0.1801, 0.7902], ["Sc", 0.1669, 0.9982, 0.7443], ["O", 0.4921, 0.8375, 0.7156], ["O", 0.4765, 0.9917, 0.9625], ["O", 0.3333, 0.4961, 0.7141], ["O", 0.132, 0.9327, 0.8315], ["Sc", 0.131, 0.4933, 0.9328], ["O", 0.483, 0.3364, 0.7238], ["O", 0.2221, 0.34, 0.7859], ["Sc", 0.1656, 0.506, 0.6923], ["O", 0.862, 0.5228, 0.7174], ["O", 0.9985, 0.5251, 0.9618], ["Tm", 0.2306, 0.2166, 0.9343]]}, "structure_after_r2scan": {"lattice_angstrom": [[9.228, 5.328, 0.0], [-9.228, 5.328, 0.0], [0.0, 0.0, 43.799]], "sites_fractional": [["Si", 1.0, 0.4984, 0.6258], ["Si", 0.1677, 0.8336, 0.6253], ["Si", 0.0022, 0.0025, 0.6262], ["Si", 0.1661, 0.3333, 0.6253], ["Si", 0.3333, 0.667, 0.6254], ["Si", 0.3328, 0.1676, 0.625], ["Si", 0.5011, 0.4999, 0.6264], ["Si", 0.6687, 0.8348, 0.6259], ["Si", 0.4977, 0.9985, 0.6256], ["Si", 0.6686, 0.3337, 0.6265], ["Si", 0.8333, 0.6679, 0.6257], ["Si", 0.8326, 0.1666, 0.627], ["C", 0.1665, 0.6657, 0.6114], ["C", 0.3327, 0.0007, 0.6112], ["C", 0.1678, 0.1685, 0.6111], ["C", 0.3346, 0.5006, 0.6118], ["C", 0.5003, 0.8333, 0.6118], ["C", 0.5022, 0.3342, 0.6119], ["C", 0.6667, 0.6666, 0.6116], ["C", 0.834, 0.0013, 0.6118], ["C", 0.6655, 0.1663, 0.6121], ["C", 0.8338, 0.5002, 0.6121], ["C", 0.0005, 0.8336, 0.6117], ["C", 0.9995, 0.3328, 0.6116], ["Si", 0.1664, 0.6661, 0.5683], ["Si", 0.333, 0.0001, 0.5682], ["Si", 0.1666, 0.1669, 0.5682], ["Si", 0.3337, 0.5002, 0.5684], ["Si", 0.5001, 0.8333, 0.5684], ["Si", 0.5007, 0.3336, 0.5685], ["Si", 0.6666, 0.6665, 0.5684], ["Si", 0.8333, 0.0003, 0.5687], ["Si", 0.6663, 0.1665, 0.5687], ["Si", 0.8333, 0.4998, 0.5685], ["Si", 0.9999, 0.8333, 0.5685], ["Si", 0.9998, 0.333, 0.5684], ["C", 0.1667, 0.5, 0.5539], ["C", 0.3333, 0.8333, 0.5539], ["C", 0.1667, 1.0, 0.5539], ["C", 0.3333, 0.3333, 0.5539], ["C", 0.5, 0.6667, 0.5539], ["C", 0.5, 0.1667, 0.5539], ["C", 0.6667, 0.5, 0.5539], ["C", 0.8333, 0.8333, 0.5539], ["C", 0.6667, 1.0, 0.5539], ["C", 0.8333, 0.3333, 0.5539], ["C", 0.0, 0.6667, 0.5539], ["C", 0.0, 0.1667, 0.5539], ["Si", 0.1667, 0.5, 0.5107], ["Si", 0.3333, 0.8333, 0.5107], ["Si", 0.1667, 1.0, 0.5107], ["Si", 0.3333, 0.3333, 0.5107], ["Si", 0.5, 0.6667, 0.5107], ["Si", 0.5, 0.1667, 0.5107], ["Si", 0.6667, 0.5, 0.5107], ["Si", 0.8333, 0.8333, 0.5107], ["Si", 0.6667, 1.0, 0.5107], ["Si", 0.8333, 0.3333, 0.5107], ["Si", 0.0, 0.6667, 0.5107], ["Si", 0.0, 0.1667, 0.5107], ["C", 0.1667, 0.6667, 0.4963], ["C", 0.3333, 0.0, 0.4963], ["C", 0.1667, 0.1667, 0.4963], ["C", 0.3333, 0.5, 0.4963], ["C", 0.5, 0.8333, 0.4963], ["C", 0.5, 0.3333, 0.4963], ["C", 0.6667, 0.6667, 0.4963], ["C", 0.8333, 0.0, 0.4963], ["C", 0.6667, 0.1667, 0.4963], ["C", 0.8333, 0.5, 0.4963], ["C", 0.0, 0.8333, 0.4963], ["C", 0.0, 0.3333, 0.4963], ["Si", 0.1667, 0.6667, 0.4532], ["Si", 0.3333, 0.0, 0.4532], ["Si", 0.1667, 0.1667, 0.4532], ["Si", 0.3333, 0.5, 0.4532], ["Si", 0.5, 0.8333, 0.4532], ["Si", 0.5, 0.3333, 0.4532], ["Si", 0.6667, 0.6667, 0.4532], ["Si", 0.8333, 0.0, 0.4532], ["Si", 0.6667, 0.1667, 0.4532], ["Si", 0.8333, 0.5, 0.4532], ["Si", 0.0, 0.8333, 0.4532], ["Si", 0.0, 0.3333, 0.4532], ["C", 1.0, 0.5, 0.439], ["C", 0.1667, 0.8333, 0.439], ["C", 0.0, 0.0, 0.439], ["C", 0.1667, 0.3333, 0.439], ["C", 0.3333, 0.6667, 0.439], ["C", 0.3333, 0.1667, 0.439], ["C", 0.5, 0.5, 0.439], ["C", 0.6667, 0.8333, 0.439], ["C", 0.5, 1.0, 0.439], ["C", 0.6667, 0.3333, 0.439], ["C", 0.8333, 0.6667, 0.439], ["C", 0.8333, 0.1667, 0.439], ["Si", 1.0, 0.5, 0.3957], ["Si", 0.1667, 0.8333, 0.3957], ["Si", 0.0, 0.0, 0.3957], ["Si", 0.1667, 0.3333, 0.3957], ["Si", 0.3333, 0.6667, 0.3957], ["Si", 0.3333, 0.1667, 0.3957], ["Si", 0.5, 0.5, 0.3957], ["Si", 0.6667, 0.8333, 0.3957], ["Si", 0.5, 1.0, 0.3957], ["Si", 0.6667, 0.3333, 0.3957], ["Si", 0.8333, 0.6667, 0.3957], ["Si", 0.8333, 0.1667, 0.3957], ["C", 0.1667, 0.6667, 0.3813], ["C", 0.3333, 0.0, 0.3813], ["C", 0.1667, 0.1667, 0.3813], ["C", 0.3333, 0.5, 0.3813], ["C", 0.5, 0.8333, 0.3813], ["C", 0.5, 0.3333, 0.3813], ["C", 0.6667, 0.6667, 0.3813], ["C", 0.8333, 0.0, 0.3813], ["C", 0.6667, 0.1667, 0.3813], ["C", 0.8333, 0.5, 0.3813], ["C", 0.0, 0.8333, 0.3813], ["C", 0.0, 0.3333, 0.3813], ["H", 0.1667, 0.6667, 0.3569], ["H", 0.3333, 0.0, 0.3569], ["H", 0.1667, 0.1667, 0.3569], ["H", 0.3333, 0.5, 0.3569], ["H", 0.5, 0.8333, 0.3569], ["H", 0.5, 0.3333, 0.3569], ["H", 0.6667, 0.6667, 0.3569], ["H", 0.8333, 0.0, 0.3569], ["H", 0.6667, 0.1667, 0.3569], ["H", 0.8333, 0.5, 0.3569], ["H", 0.0, 0.8333, 0.3569], ["H", 0.0, 0.3333, 0.3569], ["Si", 0.9962, 0.5023, 0.9999], ["Si", 0.1621, 0.8324, 0.9997], ["Si", 0.0023, 0.0, 0.9995], ["Si", 0.1657, 0.3346, 0.9993], ["Si", 0.3271, 0.6645, 0.9996], ["Si", 0.3417, 0.1703, 0.0004], ["Si", 0.5002, 0.5017, 0.0], ["Si", 0.668, 0.8345, 0.9983], ["Si", 0.4928, 0.9952, 0.0003], ["Si", 0.6699, 0.3264, 0.001], ["Si", 0.8288, 0.6652, 0.0006], ["Si", 0.8345, 0.1632, 0.9991], ["C", 0.1643, 0.6671, 0.0143], ["C", 0.3297, 0.9985, 0.0145], ["C", 0.1696, 0.1685, 0.0131], ["C", 0.3319, 0.4997, 0.0138], ["C", 0.4982, 0.8303, 0.013], ["C", 0.5052, 0.3366, 0.0144], ["C", 0.6646, 0.6682, 0.0142], ["C", 0.8348, 0.9982, 0.0137], ["C", 0.6651, 0.159, 0.0146], ["C", 0.8312, 0.499, 0.0147], ["C", 0.9976, 0.8324, 0.0142], ["C", 0.9989, 0.3343, 0.0132], ["Si", 0.1662, 0.6668, 0.0574], ["Si", 0.3324, 0.9995, 0.0575], ["Si", 0.1671, 0.167, 0.057], ["Si", 0.333, 0.4999, 0.0572], ["Si", 0.4999, 0.8325, 0.0569], ["Si", 0.5013, 0.3343, 0.0575], ["Si", 0.6662, 0.6672, 0.0573], ["Si", 0.8332, 0.9991, 0.0571], ["Si", 0.6663, 0.1648, 0.0575], ["Si", 0.8329, 0.4998, 0.0576], ["Si", 0.9996, 0.8333, 0.0573], ["Si", 0.9997, 0.3335, 0.057], ["C", 0.1667, 0.5, 0.0717], ["C", 0.3333, 0.8333, 0.0717], ["C", 0.1667, 1.0, 0.0717], ["C", 0.3333, 0.3333, 0.0717], ["C", 0.5, 0.6667, 0.0717], ["C", 0.5, 0.1667, 0.0717], ["C", 0.6667, 0.5, 0.0717], ["C", 0.8333, 0.8333, 0.0717], ["C", 0.6667, 1.0, 0.0717], ["C", 0.8333, 0.3333, 0.0717], ["C", 0.0, 0.6667, 0.0717], ["C", 0.0, 0.1667, 0.0717], ["Si", 0.1667, 0.5, 0.115], ["Si", 0.3333, 0.8333, 0.115], ["Si", 0.1667, 1.0, 0.115], ["Si", 0.3333, 0.3333, 0.115], ["Si", 0.5, 0.6667, 0.115], ["Si", 0.5, 0.1667, 0.115], ["Si", 0.6667, 0.5, 0.115], ["Si", 0.8333, 0.8333, 0.115], ["Si", 0.6667, 1.0, 0.115], ["Si", 0.8333, 0.3333, 0.115], ["Si", 0.0, 0.6667, 0.115], ["Si", 0.0, 0.1667, 0.115], ["C", 0.1667, 0.6667, 0.1294], ["C", 0.3333, 0.0, 0.1294], ["C", 0.1667, 0.1667, 0.1294], ["C", 0.3333, 0.5, 0.1294], ["C", 0.5, 0.8333, 0.1294], ["C", 0.5, 0.3333, 0.1294], ["C", 0.6667, 0.6667, 0.1294], ["C", 0.8333, 0.0, 0.1294], ["C", 0.6667, 0.1667, 0.1294], ["C", 0.8333, 0.5, 0.1294], ["C", 0.0, 0.8333, 0.1294], ["C", 0.0, 0.3333, 0.1294], ["Si", 0.1667, 0.6667, 0.1725], ["Si", 0.3333, 0.0, 0.1725], ["Si", 0.1667, 0.1667, 0.1725], ["Si", 0.3333, 0.5, 0.1725], ["Si", 0.5, 0.8333, 0.1725], ["Si", 0.5, 0.3333, 0.1725], ["Si", 0.6667, 0.6667, 0.1725], ["Si", 0.8333, 0.0, 0.1725], ["Si", 0.6667, 0.1667, 0.1725], ["Si", 0.8333, 0.5, 0.1725], ["Si", 0.0, 0.8333, 0.1725], ["Si", 0.0, 0.3333, 0.1725], ["C", 1.0, 0.5, 0.1867], ["C", 0.1667, 0.8333, 0.1867], ["C", 0.0, 0.0, 0.1867], ["C", 0.1667, 0.3333, 0.1867], ["C", 0.3333, 0.6667, 0.1867], ["C", 0.3333, 0.1667, 0.1867], ["C", 0.5, 0.5, 0.1867], ["C", 0.6667, 0.8333, 0.1867], ["C", 0.5, 1.0, 0.1867], ["C", 0.6667, 0.3333, 0.1867], ["C", 0.8333, 0.6667, 0.1867], ["C", 0.8333, 0.1667, 0.1867], ["Si", 1.0, 0.5, 0.2299], ["Si", 0.1667, 0.8333, 0.2299], ["Si", 0.0, 0.0, 0.2299], ["Si", 0.1667, 0.3333, 0.2299], ["Si", 0.3333, 0.6667, 0.2299], ["Si", 0.3333, 0.1667, 0.2299], ["Si", 0.5, 0.5, 0.2299], ["Si", 0.6667, 0.8333, 0.2299], ["Si", 0.5, 1.0, 0.2299], ["Si", 0.6667, 0.3333, 0.2299], ["Si", 0.8333, 0.6667, 0.2299], ["Si", 0.8333, 0.1667, 0.2299], ["C", 0.1667, 0.6667, 0.2443], ["C", 0.3333, 0.0, 0.2443], ["C", 0.1667, 0.1667, 0.2443], ["C", 0.3333, 0.5, 0.2443], ["C", 0.5, 0.8333, 0.2443], ["C", 0.5, 0.3333, 0.2443], ["C", 0.6667, 0.6667, 0.2443], ["C", 0.8333, 0.0, 0.2443], ["C", 0.6667, 0.1667, 0.2443], ["C", 0.8333, 0.5, 0.2443], ["C", 0.0, 0.8333, 0.2443], ["C", 0.0, 0.3333, 0.2443], ["H", 0.1667, 0.6667, 0.2688], ["H", 0.3333, 0.0, 0.2688], ["H", 0.1667, 0.1667, 0.2688], ["H", 0.3333, 0.5, 0.2688], ["H", 0.5, 0.8333, 0.2688], ["H", 0.5, 0.3333, 0.2688], ["H", 0.6667, 0.6667, 0.2688], ["H", 0.8333, 0.0, 0.2688], ["H", 0.6667, 0.1667, 0.2688], ["H", 0.8333, 0.5, 0.2688], ["H", 0.0, 0.8333, 0.2688], ["H", 0.0, 0.3333, 0.2688], ["O", 0.9363, 0.5196, 0.8507], ["O", 0.2752, 0.0197, 0.9031], ["Sc", 0.7485, 0.636, 0.8744], ["Tm", 0.2999, 0.8788, 0.8083], ["Sc", 0.2468, 0.5049, 0.8084], ["O", 0.0427, 0.1106, 0.903], ["O", 0.7024, 0.8378, 0.7764], ["Tm", 0.476, 0.6625, 0.9325], ["Tm", 0.6442, 0.9612, 0.7468], ["O", 0.9859, 0.0613, 0.8421], ["O", 0.8329, 0.6656, 0.6637], ["O", 0.3686, 0.1871, 0.9635], ["Sc", 0.8613, 0.9363, 0.9287], ["Sc", 0.7909, 0.3708, 0.8804], ["O", 0.3434, 0.0018, 0.7228], ["Tm", 0.0934, 0.975, 0.8728], ["O", 0.8789, 0.5502, 0.7886], ["Sc", 0.3029, 0.8714, 0.929], ["O", 0.1286, 0.7841, 0.7721], ["Sc", 0.9518, 0.1922, 0.873], ["O", 0.5012, 0.5083, 0.962], ["O", 0.2422, 0.6759, 0.8312], ["O", 0.1381, 0.6783, 0.9094], ["O", 0.0091, 0.0089, 0.6627], ["O", 0.4539, 0.0344, 0.8447], ["Sc", 0.6827, 0.4677, 0.8119], ["O", 0.6687, 0.8291, 0.6632], ["O", 0.2808, 0.1975, 0.8517], ["O", 0.7653, 0.0219, 0.8996], ["O", 0.6696, 0.6894, 0.7151], ["O", 0.6223, 0.7045, 0.8932], ["Sc", 0.186, 0.1295, 0.8098], ["O", 0.3174, 0.0929, 0.7826], ["O", 0.969, 0.3677, 0.9004], ["O", 0.0005, 0.4973, 0.664], ["O", 0.6056, 0.2231, 0.9045], ["Sc", 0.3234, 0.4048, 0.8689], ["O", 0.3997, 0.3293, 0.9047], ["O", 0.774, 0.6938, 0.8273], ["Sc", 0.8319, 0.3031, 0.6966], ["O", 0.1736, 0.1734, 0.7292], ["O", 0.5086, 0.9931, 0.7813], ["O", 0.2813, 0.5206, 0.9019], ["O", 0.473, 0.8589, 0.9102], ["O", 0.8507, 0.0532, 0.7265], ["O", 0.16, 0.6655, 0.7142], ["Sc", 0.84, 0.9745, 0.8071], ["O", 0.171, 0.3414, 0.663], ["Tm", 0.6701, 0.5078, 0.6989], ["Tm", 0.5837, 0.3883, 0.9353], ["O", 0.1733, 0.8257, 0.6627], ["O", 0.6709, 0.8372, 0.9597], ["Tm", 0.9024, 0.3722, 0.8113], ["O", 0.3106, 0.6556, 0.9616], ["O", 0.3386, 0.1764, 0.6627], ["O", 0.6624, 0.2744, 0.7981], ["O", 0.4274, 0.5469, 0.8371], ["O", 0.8367, 0.151, 0.9621], ["O", 0.793, 0.2169, 0.8504], ["O", 0.6535, 0.1795, 0.7266], ["Sc", 0.4401, 0.1788, 0.8745], ["O", 0.6434, 0.8996, 0.8317], ["O", 0.0702, 0.4492, 0.7792], ["Sc", 0.5077, 0.6763, 0.6915], ["O", 0.6728, 0.3359, 0.6653], ["O", 0.8292, 0.1764, 0.6639], ["Sc", 0.131, 0.5679, 0.8689], ["Sc", 0.3332, 0.8382, 0.6947], ["Tm", 0.8557, 0.8992, 0.6966], ["Sc", 0.9631, 0.6694, 0.9339], ["Sc", 0.2832, 0.2859, 0.6927], ["O", 0.9211, 0.8094, 0.9012], ["O", 0.1504, 0.827, 0.9619], ["Sc", 0.3867, 0.4268, 0.7556], ["O", 0.7831, 0.5235, 0.9087], ["O", 0.1668, 0.3398, 0.9611], ["Sc", 0.0216, 0.5728, 0.7516], ["O", 0.0128, 0.9776, 0.7825], ["O", 0.6766, 0.3043, 0.9642], ["Tm", 0.4941, 0.1595, 0.6917], ["O", 0.0141, 0.0078, 0.9616], ["O", 0.1229, 0.3798, 0.8482], ["O", 0.3954, 0.6039, 0.7764], ["O", 0.0031, 0.836, 0.7175], ["Sc", 0.5146, 0.1716, 0.7622], ["O", 0.3319, 0.6669, 0.6638], ["O", 0.5023, 0.4984, 0.6644], ["Sc", 0.5707, 0.6753, 0.8025], ["Sc", 0.6289, 0.085, 0.8204], ["Tm", 0.6575, 0.0966, 0.9346], ["Sc", 0.9678, 0.7691, 0.7996], ["Sc", 0.0045, 0.6887, 0.6894], ["O", 0.8215, 0.6631, 0.9634], ["Sc", 0.5985, 0.8666, 0.876], ["O", 0.4818, 0.9926, 0.6631], ["O", 0.011, 0.3682, 0.7212], ["O", 0.6316, 0.4123, 0.8571], ["Tm", 0.0189, 0.2207, 0.7532], ["O", 0.559, 0.4866, 0.7828], ["O", 0.8417, 0.1482, 0.7902], ["Sc", 0.1612, 0.9782, 0.7444], ["O", 0.4876, 0.8229, 0.7157], ["O", 0.4732, 0.9839, 0.9629], ["O", 0.3298, 0.4816, 0.7138], ["O", 0.1222, 0.8911, 0.83], ["Sc", 0.1204, 0.4758, 0.9343], ["O", 0.4783, 0.3249, 0.7219], ["O", 0.2199, 0.3082, 0.7865], ["Sc", 0.1654, 0.496, 0.6916], ["O", 0.8597, 0.5109, 0.7172], ["O", 0.994, 0.516, 0.9623], ["Tm", 0.2139, 0.1906, 0.9355]]}, "definitions": "The barrier for holes is the channel's valence edge less the insulator's, and that for electrons is the insulator's conduction edge less the channel's. By our own rule, the glass's valence edge passes over one filled level for every 20 anions, which in oxides usually puts it 0.2 to 0.7 eV under the highest, and with nitrogen can put it further. Its conduction edge passes over up to as many empty levels that are spread over fewer than ten atoms.", "run_times": ["r²SCAN and HSE06 on the channel's crystal in our DFT code (8 atoms): 8 s on 16 vCPUs (Intel Xeon).", "melt, quench and vibrations of the glass with PET-MAD, 6 runs (100 atoms): 911 to 2,059 s each on 4 vCPUs (AMD EPYC, Intel Xeon).", "r²SCAN relaxation of the glass in our DFT code, 6 runs (100 atoms): 179 to 598 s each on 16 vCPUs (Intel Xeon).", "levels of the glass in our DFT code, once with HSE06 and twice with dielectric-dependent PBE0, 6 runs (100 atoms): 353 to 1,110 s each on 16 vCPUs (Intel Xeon).", "melt and quench of the insulator on the channel with PET-MAD, 10 runs (280 atoms): 1,234 to 3,355 s each on 16 vCPUs (AMD EPYC).", "r²SCAN relaxation of the stack in our DFT code, 10 runs (376 atoms): 330 to 681 s each on 16 vCPUs (Intel Xeon)."]}